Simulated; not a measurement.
{"title": "HF breaking the Si–Si dimer bond of (*Si)₂(*SiH)SiH, on Si(100)-(2×1), with one H on each dimer atom", "sort": "cleavage of a dimer bond", "process": "chemical etching, by neutral molecules or atoms in a vacuum, with no ions, light or solvent", "equation": "(*Si)₂(*SiH)SiH + HF(g) → (*Si)₂SiHF + *SiH₂", "notation": "A star marks an atom that is bound to the rest of the solid, a dot a dangling bond, and (g) one molecule or atom in the gas.", "surface": "Si(100)-(2×1), with one H on each dimer atom.", "molecules": ["HF, hydrogen fluoride"], "series": [{"series": "A molecule breaks one of a surface atom's bonds (the proton's relay: none; the surface: Si(100)-(2×1), with one H on each dimer atom; the site: 1; the bond: to *SiH (a dimer bond); the atom's end groups: H; the atom's bonds to the solid: 3)", "what_changes": "the etchant", "here": "HF"}, {"series": "A molecule breaks one of a surface atom's bonds (the etchant: HF; the surface: Si(100)-(2×1), with one H on each dimer atom; the site: 1; the bond: to *SiH (a dimer bond); the atom's end groups: H; the atom's bonds to the solid: 3)", "what_changes": "the proton's relay", "here": "none"}, {"series": "A molecule breaks one of a surface atom's bonds (the etchant: HF; the proton's relay: none; the surface: Si(100)-(2×1), with one H on each dimer atom; the site: 1; the atom's end groups: H; the atom's bonds to the solid: 3; the kind of bond: one to the solid)", "what_changes": "the bond", "here": "to *SiH (a dimer bond)"}, {"series": "A molecule breaks one of a surface atom's bonds (the etchant: HF; the proton's relay: none; the surface: Si(100)-(2×1), with one H on each dimer atom; the site: 1; the bond: to *SiH (a dimer bond); the atom's bonds to the solid: 3)", "what_changes": "the atom's end groups", "here": "H"}, {"series": "A molecule breaks one of a surface atom's bonds (the etchant: HF; the proton's relay: none; the atom's end groups: H; the atom's bonds to the solid: 3; the kind of bond: one to the solid)", "what_changes": "the surface and its site, and where an atom has unlike bonds the one that breaks", "here": "Si(100)-(2×1), with one H on each dimer atom; site 1; (*Si)₂(*SiH)SiH; bond to *SiH (a dimer bond)"}], "method": {"slab": "The slab was cut from the bulk crystal, with 7 atomic layers and an H-capped back. The lowest 2 layers and their H are held. For this record DFT relaxed all but the 32 held atoms of the slab's 80 (Si₅₆H₂₄), in a periodic cell of 10.87 by 10.87 Å at 90° (1.18 nm²) that is 25 Å high.", "dft": "Plane-wave PAW DFT, with a cutoff of 570 eV (around which the plane waves fade out), a 2×2 mesh of k-points shifted from Γ by 0.5 and 0.5 of a step, Gaussian smearing of 0.01 eV and a dipole correction. Each gas is one molecule in a box, at the same cutoff. Structures were converged on r²SCAN+rVV10's own forces, to 0.03 eV/Å unless a doubt says otherwise, by our optimiser, in which a learned potential only chooses the next point. Each energy is then a single point with a search for lower electronic states, magnetic ones included. The values in HSE06-D3(BJ), rev-vdW-DF2, RPBE and ωB97M-V are such single points on r²SCAN+rVV10's structures, and not those methods' own minima or saddles. RPBE has no dispersion term, so can put a state that dispersion binds, as it does a large adsorbed molecule, far too high.", "search": "Paths were searched with the potential PET-MAD (PET-MAD-S 1.6, learned from r²SCAN without spin), with D3(BJ) added. From 1 choice of reacting atoms it relaxed 103 poses with the bonds half made, tried to climb from 9 of them to saddles, and drove the bonds from 10 other starts, and found 18 paths, repeats included. 3 of the lowest paths were then tried in DFT. The record gives one that runs downhill from the gas if there is one, and otherwise the lowest, preferring those without side reactions. Each saddle has a negative curvature in DFT, and was followed down on both sides. A lower path, or another reaction altogether, may exist. Any barrier between the gas and the path's start wasn't searched for in DFT. Beside those counts, a second search from 28 new starts, with another learned potential, offered DFT one further path. The path that is given came from it. The lowest product was also sought by a second search, from new starts.", "clusters": "A value “on a cluster” is the slab's in ωB97M-V, plus the named method's less ωB97M-V's on H15FSi9, which is cut from each structure around the reacting atoms, with H on its 12 cut bonds. A gas is its own cluster. Those runs are the DFT code's, all-electron and scalar-relativistic, with the functionals in x2c-TZVPPall with added diffuse functions, and with no counterpoise correction. CCSD(T) is on restricted Hartree–Fock orbitals, with a frozen core and frozen natural orbitals, in x2c-TZVPPall, and MP2 adds the step to x2c-QZVPPall with diffuse functions, without extrapolating. Whatever the cluster leaves out, such as most of a molecule's binding by dispersion, stays the hybrid's. As a test of the cut, the change from r²SCAN+rVV10 to ωB97M-V in the barrier differs by 0.03 eV between cluster and slab, or 2% of that value.", "zero_point_terms": "They are harmonic, from the vibrations of 10 atoms at and around the reacting bonds, with all the others held.", "warnings": "The optimiser's points go through the program's interface for dynamics, which can warn of a trajectory's energy whenever the search jumps to an unrelated structure. A real change of electronic state at a given structure shows against its single point, and is then listed as a doubt."}, "known_errors": ["Where 17 saddles from the same search were set against experiments, mostly for small molecules on silicon and metals, r²SCAN+rVV10's energy from the gas was off by 0.38 eV on average (70% of their mean size), and too low in 16. Against seven measured activation energies of eliminations from silanes, halodisilanes and germanes in the gas, r²SCAN+rVV10 with zero-point terms was off by 0.18 eV on average (8%), and missed our mark on the changes between like reactions (0.28 eV off, or about 100% of their mean size). On those molecules ωB97M-V (7%) and CCSD(T) (5%) met our marks. The highest step of one atom's removal didn't predict the measured activation energies of eight whole etches of Si and SiO₂, and missed our mark. Three of those, all by halogens or their atoms, had a stage for which no path to a stable product was found, and the other five were off by 0.8 eV on average (about 80%).", "In a random 44 steps with a whole barrier, a harder search from another seed moved that by a mean 0.04 eV (3%), and lowered no highest saddle by over 0.05 eV, but in two it found only a barrier 0.3 or 0.5 eV (5 or 48%) higher. Of eight with a partial or stray path, it lowered one by 1.05 eV (75% of those barriers' mean). Of 11 with no barrier, it gave a saddle in one. ", "Energies are electronic ones, extrapolated to no smearing, with no zero-point, thermal or entropy terms and no spin–orbit coupling. They hold for this slab and coverage, and the slab's size wasn't varied for this case."], "doubts": ["This is the flat monohydride, whereas a wafer that was last cleaned in HF is rougher and richer in H."], "reacting_bonds": {"mechanism_searched": "The reacting Si atom gains F, and the Si atom from which it parts gains H.", "site_and_mechanism": "directly", "bonds_to_form": ["Si49–F81", "Si52–H82"], "bonds_to_break": ["F81–H82", "Si49–Si52"]}, "outcome": "One saddle was found on the path.", "values": [{"quantity": "barrier", "definition": "The energy of the saddle less that of the adsorbed complex. The path itself starts 0.05 eV above the latter, and no barrier between those two was calculated.", "eV": {"r²SCAN+rVV10": 1.55, "CCSD(T) on a cluster": 1.83, "HSE06-D3(BJ)": 1.61, "rev-vdW-DF2": 1.44, "RPBE": 1.5, "ωB97M-V": 1.71}, "agreement": "The slab's 4 methods with dispersion span 0.27 eV, or 17% of r²SCAN+rVV10's value.", "zero_point_term_to_add_eV": {"r²SCAN+rVV10": -0.08}}, {"quantity": "saddle's energy from the gas", "definition": "The energy of the saddle less that of the reactants apart. It's negative where the saddle lies below the gas's level.", "eV": {"r²SCAN+rVV10": 1.32, "CCSD(T) on a cluster": 1.64, "HSE06-D3(BJ)": 1.43, "rev-vdW-DF2": 1.25, "RPBE": 1.54, "ωB97M-V": 1.5}, "agreement": "The slab's 4 methods with dispersion agree on the sign, and span 0.25 eV, or 19% of r²SCAN+rVV10's value. RPBE, without dispersion, has the same sign as r²SCAN+rVV10.", "zero_point_term_to_add_eV": {"r²SCAN+rVV10": -0.03}}, {"quantity": "reverse barrier", "definition": "The energy of the saddle less that of the path's end.", "eV": {"r²SCAN+rVV10": 2.58, "CCSD(T) on a cluster": 2.86, "HSE06-D3(BJ)": 2.51, "rev-vdW-DF2": 2.4, "RPBE": 2.3, "ωB97M-V": 2.79}, "agreement": "The slab's 4 methods with dispersion span 0.39 eV, or 15% of r²SCAN+rVV10's value.", "zero_point_term_to_add_eV": {"r²SCAN+rVV10": -0.07}}, {"quantity": "largest rise", "definition": "Each method's own largest rise from one state to a later one, between the reactants and the products, among the states that it calculated. In r²SCAN+rVV10 it's from the adsorbed complex to the saddle.", "eV": {"r²SCAN+rVV10": 1.55, "CCSD(T) on a cluster": 1.83, "HSE06-D3(BJ)": 1.61, "rev-vdW-DF2": 1.44, "RPBE": 1.54, "ωB97M-V": 1.71}, "agreement": "The slab's 4 methods with dispersion span 0.27 eV, or 17% of r²SCAN+rVV10's value.", "zero_point_term_to_add_eV": {"r²SCAN+rVV10": -0.08}}, {"quantity": "adsorption energy", "definition": "The energy of the adsorbed complex less that of the reactants apart. It's negative where the gas binds, before it reacts. Only places near the reacting sites were searched.", "eV": {"r²SCAN+rVV10": -0.23, "CCSD(T) on a cluster": -0.18, "HSE06-D3(BJ)": -0.19, "rev-vdW-DF2": -0.19, "RPBE": 0.04, "ωB97M-V": -0.21}, "agreement": "The slab's 4 methods with dispersion agree on the sign, and span 0.04 eV, or 17% of r²SCAN+rVV10's value. RPBE, without dispersion, has the opposite sign to r²SCAN+rVV10.", "zero_point_term_to_add_eV": {"r²SCAN+rVV10": 0.05}}, {"quantity": "reaction energy", "definition": "The energy of the path's end less that of the reactants apart. It's negative where the step releases energy. The product is the minimum in which this path ends, and may not be the lowest.", "eV": {"r²SCAN+rVV10": -1.25, "CCSD(T) on a cluster": -1.21, "HSE06-D3(BJ)": -1.08, "rev-vdW-DF2": -1.15, "RPBE": -0.75, "ωB97M-V": -1.29}, "agreement": "The slab's 4 methods with dispersion agree on the sign, and span 0.21 eV, or 17% of r²SCAN+rVV10's value. RPBE, without dispersion, has the same sign as r²SCAN+rVV10.", "zero_point_term_to_add_eV": {"r²SCAN+rVV10": 0.03}}], "rate_constants": {"about": "log₁₀ of rates in s⁻¹ over one saddle at one site, by harmonic transition-state theory. Each takes its method's energies, and r²SCAN+rVV10's quantum vibrations of the atoms that the zero-point terms cover, with those under 50 cm⁻¹ raised to that. The spread is that of the methods with dispersion. It isn't the whole error, since tunnelling, other paths, anharmonic motion and the other atoms' entropy are left out. None is given where a barrier is too low for the theory, or from a molecule that the method binds by under 3kT. They haven't been checked against measurements, and aren't rates of growth or etching.", "tables": [{"of": "From the gas over the saddle. It's for a free site and an ideal gas at 1 Torr, and holds while adsorbed molecules mostly desorb again. None is given where they would mostly fill the site.", "rates": [{"celsius": 25, "log10_per_second": {"r²SCAN+rVV10": -18.4, "CCSD(T) on a cluster": -23.8, "HSE06-D3(BJ)": -20.1, "rev-vdW-DF2": -17.0, "RPBE": -22.0, "ωB97M-V": -21.3}, "spread_in_decades": 6.8}, {"celsius": 250, "log10_per_second": {"r²SCAN+rVV10": -9.0, "CCSD(T) on a cluster": -12.1, "HSE06-D3(BJ)": -10.0, "rev-vdW-DF2": -8.3, "RPBE": -11.1, "ωB97M-V": -10.7}, "spread_in_decades": 3.8}, {"celsius": 600, "log10_per_second": {"r²SCAN+rVV10": -3.9, "CCSD(T) on a cluster": -5.8, "HSE06-D3(BJ)": -4.5, "rev-vdW-DF2": -3.5, "RPBE": -5.2, "ωB97M-V": -4.9}, "spread_in_decades": 2.3}]}, {"of": "From the adsorbed complex over the saddle. The molecule can desorb instead, so this doesn't rank gases by how readily they react.", "rates": [{"celsius": 25, "log10_per_second": {"r²SCAN+rVV10": -12.7, "CCSD(T) on a cluster": -17.4, "HSE06-D3(BJ)": -13.7, "rev-vdW-DF2": -10.8, "RPBE": null, "ωB97M-V": -15.3}, "spread_in_decades": 6.6}, {"celsius": 250, "log10_per_second": {"r²SCAN+rVV10": -2.0, "CCSD(T) on a cluster": -4.7, "HSE06-D3(BJ)": -2.6, "rev-vdW-DF2": -0.9, "RPBE": null, "ωB97M-V": -3.5}, "spread_in_decades": 3.8}]}, {"of": "Backwards from the path's end over the saddle.", "rates": [{"celsius": 25, "log10_per_second": {"r²SCAN+rVV10": -29.7, "CCSD(T) on a cluster": -34.5, "HSE06-D3(BJ)": -28.6, "rev-vdW-DF2": -26.7, "RPBE": -25.0, "ωB97M-V": -33.4}, "spread_in_decades": 7.8}, {"celsius": 250, "log10_per_second": {"r²SCAN+rVV10": -11.3, "CCSD(T) on a cluster": -14.0, "HSE06-D3(BJ)": -10.7, "rev-vdW-DF2": -9.6, "RPBE": -8.6, "ωB97M-V": -13.4}, "spread_in_decades": 4.4}, {"celsius": 600, "log10_per_second": {"r²SCAN+rVV10": -1.5, "CCSD(T) on a cluster": -3.1, "HSE06-D3(BJ)": -1.1, "rev-vdW-DF2": -0.5, "RPBE": 0.1, "ωB97M-V": -2.7}, "spread_in_decades": 2.6}]}]}, "notes": ["A separate search over sites and conformers found no product of this equation alone that lies more than 0.05 eV below this path's.", "HSE06-D3(BJ)'s values are less sure, since the program warned of the saddle (dispersion reference change)."], "states": {"about": "All of these are r²SCAN+rVV10's, unless a key names another method. An atom's number is its place in the cell, and a bonded neighbour is any atom within about 1.3 times the sum of the covalent radii, which at a saddle can be a mere contact. Energies count from the surface before the step, with any arriving gas far away. An imaginary wavenumber is from DFT's curvature along a direction that the optimiser's model gave, so its size is a lower limit. Stiff vibrations are the harmonic ones above 1300 cm⁻¹, of the atoms around the reacting bonds alone. Bader's charges are left out where their basins were doubtful, and on a slab with covalent bonds between like atoms, where their signs can mislead. Löwdin's are on another scale, and are too positive by the electrons that their orbitals miss, as their mean shows. A slab's gap and edges are those of the whole thin slab at its k-points, surface states and underside included, so they aren't the material's own. Those points omit Γ, so they can overstate even the slab's gap, and serve only to compare states. Where a molecule has no bound empty level, its LUMO is a state of its box. The dipole is the whole cell's, and is positive where its positive end is on top.", "in_order": [{"state": "the surface before the step", "is": "a minimum", "lengths_Å": {"Si49–Si52": 2.41}, "stiff_vibrations_per_cm": [2154, 2161], "bonded_neighbours_Å": {"Si49": "H73 1.49, Si41 2.36, Si48 2.36, Si52 2.41", "Si52": "H76 1.49, Si43 2.36, Si44 2.36, Si49 2.41"}, "loewdin_charges_e": {"Si49": 0.15, "Si52": 0.15, "mean of all atoms": 0.04}, "gap_eV": {"r²SCAN+rVV10": 1.69, "HSE06-D3(BJ)": 2.12}, "band_edges_from_the_vacuum_eV": {"r²SCAN+rVV10": {"highest_filled": -5.24, "lowest_empty": -3.56}, "HSE06-D3(BJ)": {"highest_filled": -5.49, "lowest_empty": -3.37}}, "dipole_e_Å": 0.04}, {"state": "the arriving gas", "is": "a molecule of HF", "lengths_Å": {"F81–H82": 0.92}, "stiff_vibrations_per_cm": [4095], "bonded_neighbours_Å": {"F81": "H82 0.92", "H82": "F81 0.92"}, "loewdin_charges_e": {"F81": -0.46, "H82": 0.53, "mean of all atoms": 0.04}, "homo_lumo_gap_eV": {"r²SCAN+rVV10": 9.73, "HSE06-D3(BJ)": 10.74}}, {"state": "the adsorbed complex", "is": "a minimum off the path, the lowest that was found with the gas whole, which may lie at another site", "energy_eV": -0.23, "lengths_Å": {"F81–H82": 0.93, "H82–H73": 1.77, "H82–Si49": 2.69}, "stiff_vibrations_per_cm": [2058, 2160, 3827], "bonded_neighbours_Å": {"Si49": "H73 1.51, Si48 2.35, Si41 2.36, Si52 2.41", "H73": "Si49 1.51", "F81": "H82 0.93", "H82": "F81 0.93"}, "loewdin_charges_e": {"Si49": 0.14, "H73": -0.09, "F81": -0.45, "H82": 0.49, "mean of all atoms": 0.04}, "gap_eV": {"r²SCAN+rVV10": 1.68, "HSE06-D3(BJ)": 2.11}, "dipole_e_Å": 0.01}, {"state": "the path's start", "is": "a minimum", "energy_eV": -0.18, "lengths_Å": {"Si49–F81": 3.48, "Si52–H82": 2.69, "F81–H82": 0.93, "Si49–Si52": 2.41}}, {"state": "the saddle", "is": "a saddle", "energy_eV": 1.32, "lengths_Å": {"Si49–F81": 2.06, "Si52–H82": 2.0, "F81–H82": 1.03, "Si49–Si52": 3.0}, "angles_deg": {"H82–F81–Si49": 82, "Si52–Si49–F81": 70, "F81–H82–Si52": 162, "Si49–Si52–H82": 46}, "imaginary_wavenumber_per_cm": 382, "stiff_vibrations_per_cm": [2077, 2112, 2156], "bonded_neighbours_Å": {"Si49": "H73 1.50, F81 2.06, Si41 2.34, Si48 2.34", "Si52": "H76 1.51, Si43 2.34, Si44 2.34", "F81": "H82 1.03, Si49 2.06", "H82": "F81 1.03"}, "loewdin_charges_e": {"Si49": 0.43, "Si52": -0.05, "F81": -0.39, "H82": 0.37, "mean of all atoms": 0.04}, "gap_eV": {"r²SCAN+rVV10": 1.7, "HSE06-D3(BJ)": 2.13}, "dipole_e_Å": -0.01}, {"state": "the path's end", "is": "a minimum", "energy_eV": -1.25, "lengths_Å": {"Si49–F81": 1.61, "Si52–H82": 1.48, "F81–H82": 2.37, "Si49–Si52": 4.2}, "stiff_vibrations_per_cm": [2160, 2166, 2233], "bonded_neighbours_Å": {"Si49": "H73 1.49, F81 1.61, Si41 2.35, Si48 2.35", "Si52": "H82 1.48, H76 1.49, Si44 2.35, Si43 2.35", "F81": "Si49 1.61", "H82": "Si52 1.48"}, "loewdin_charges_e": {"Si49": 0.81, "Si52": 0.27, "F81": -0.48, "H82": -0.04, "mean of all atoms": 0.04}, "gap_eV": {"r²SCAN+rVV10": 1.71, "HSE06-D3(BJ)": 2.15}, "dipole_e_Å": -0.07}]}, "structures": {"about": "Positions in Å of the reacting groups and the atoms that hold them, with the vacuum along +z. The minima and saddles are r²SCAN+rVV10's. The slab is periodic in its plane, so two bonded atoms may be printed a cell apart.", "the path's start": "Si41 4.16 6.72 13.74; Si43 3.99 1.42 13.72; Si44 6.73 4.16 13.73; Si48 1.43 4.00 13.72; Si49 3.21 4.93 14.94; Si52 4.91 3.23 14.91; H73 2.83 5.29 16.34; H76 5.28 2.85 16.32; F81 5.51 5.27 17.53; H82 5.46 4.37 17.29", "the saddle": "Si41 4.18 6.73 13.71; Si43 4.01 1.44 13.73; Si44 6.72 4.14 13.73; Si48 1.42 3.98 13.71; Si49 2.88 5.27 15.00; Si52 5.00 3.15 14.98; H73 1.98 6.18 15.78; H76 5.61 2.54 16.21; F81 3.40 4.77 16.93; H82 4.03 4.13 16.44", "the path's end": "Si41 4.13 6.76 13.73; Si43 4.03 1.39 13.73; Si44 6.76 4.12 13.73; Si48 1.39 4.02 13.73; Si49 2.56 5.59 15.03; Si52 5.53 2.63 15.06; H73 1.56 6.60 15.50; H76 6.50 1.65 15.63; F81 3.19 4.97 16.37; H82 4.85 3.30 16.20"}, "run_times": ["search for the step's paths with the learned potential PET-MAD and D3(BJ) (82 atoms): 610 s on 16 vCPUs (Intel Xeon).", "starts for a second search with the learned potential PET-MAD and D3(BJ) (82 atoms): 222 s on 8 vCPUs (AMD EPYC).", "searches for saddles and their ends with a learned potential, and not DFT (82 atoms): 13 s on one shared H100.", "single points on a second search's paths with the learned potential PET-MAD and D3(BJ) (82 atoms): 30 s on 4 vCPUs (AMD EPYC).", "r²SCAN+rVV10 relaxation, with the learned potential PET-MAD choosing the steps, 7 runs (80 to 82 atoms): 26 to 98 s each on 16 vCPUs (AMD EPYC, Intel Xeon).", "r²SCAN+rVV10 single point, with a search for lower electronic states, 10 runs (80 to 82 atoms): 54 to 113 s each on 16 vCPUs (AMD EPYC).", "r²SCAN+rVV10 relaxation of a molecule in the DFT code, with the learned potential PET-MAD choosing the steps (2 atoms): 11 s on 8 vCPUs (AMD EPYC).", "r²SCAN+rVV10 single point of a molecule in the DFT code, with a search for lower electronic states (2 atoms): 17 s on 8 vCPUs (AMD EPYC).", "r²SCAN+rVV10 search for saddles and their ends in the DFT code, with the learned potential PET-MAD choosing the steps (82 atoms): 617 s on 16 vCPUs (AMD EPYC).", "search for the lowest product with the learned potential PET-MAD and D3(BJ) (82 atoms): 269 s on 16 vCPUs (AMD EPYC).", "first guesses at the step's saddles with the learned potential PET-MAD and D3(BJ) (82 atoms): 202 s on 16 vCPUs (AMD EPYC).", "relaxations with a learned potential, and not DFT (82 atoms): 39 s on one shared H100.", "checks of the proposed structures with the learned potential PET-MAD and D3(BJ) (82 atoms): 15 s on 8 vCPUs (AMD EPYC).", "rev-vdW-DF2 single point of a molecule in the DFT code, with a search for lower electronic states (2 atoms): 9 s on 8 vCPUs (AMD EPYC).", "RPBE single point of a molecule in the DFT code, with a search for lower electronic states (2 atoms): 6 s on 8 vCPUs (AMD EPYC).", "HSE06-D3(BJ) single point of a molecule in the DFT code, with a search for lower electronic states (2 atoms): 12 s on 8 vCPUs (AMD EPYC).", "ωB97M-V single point of a molecule in the DFT code, with a search for lower electronic states (2 atoms): 30 s on 8 vCPUs (AMD EPYC).", "rev-vdW-DF2 single point, with a search for lower electronic states (80 atoms): 30 s on 16 vCPUs (AMD EPYC).", "RPBE single point, with a search for lower electronic states (80 atoms): 23 s on 16 vCPUs (AMD EPYC).", "HSE06-D3(BJ) single point, with a search for lower electronic states (80 atoms): 16 s on one H200.", "ωB97M-V single point, with a search for lower electronic states (80 atoms): 36 s on one H200.", "rev-vdW-DF2 single points on 3 structures in the DFT code, with a search for lower electronic states (82 atoms): 143 s on 16 vCPUs (AMD EPYC).", "RPBE single points on 3 structures in the DFT code, with a search for lower electronic states (82 atoms): 114 s on 16 vCPUs (AMD EPYC).", "HSE06-D3(BJ) single points on 3 structures in the DFT code, with a search for lower electronic states (82 atoms): 44 s on one H200.", "ωB97M-V single points on 3 structures in the DFT code, with a search for lower electronic states (82 atoms): 110 s on one H200.", "r²SCAN+rVV10 force constants by finite differences in the DFT code, 4 runs (80 to 82 atoms): 240 to 540 s each on 16 vCPUs (AMD EPYC).", "r²SCAN+rVV10 force constants by finite differences in the DFT code (2 atoms): 25 s on 8 vCPUs (AMD EPYC).", "single points of a molecule or a capped cluster in HSE06-D3(BJ), ωB97M-V, r²SCAN+rVV10, in a triple-zeta basis, in the DFT code, 5 runs (2 to 25 atoms): 3 to 65 s each on 8 vCPUs (AMD EPYC, Intel Xeon).", "CCSD(T) of a molecule or a capped cluster in a triple-zeta basis, with MP2 in a quadruple-zeta one, in the DFT code, 4 runs (23 to 25 atoms): 102 to 195 s each on 32 vCPUs (AMD EPYC).", "CCSD(T) of a molecule or a capped cluster in a triple-zeta basis, with MP2 in a quadruple-zeta one, in the DFT code (2 atoms): 4 s on 8 vCPUs (AMD EPYC)."]}